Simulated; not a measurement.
{"formula": "InGa2Sb3", "space_group": "Cc", "property": "spin–orbit splittings at the band edges", "method": {"name": "r²SCAN with spin–orbit coupling", "program": "dft", "known_error": "In our tests on 11 semiconductors with no atom heavier than tellurium, r²SCAN's split-off energies were typically 5% under the measured ones (in Carrier and Wei, arXiv:cond-mat/0403409), while its gaps are usually too narrow, and its spin splittings have had only one test against measurement (Sakano et al., arXiv:1205.3005)."}, "notes": ["The bands, and so the gap, were made self-consistent with spin–orbit coupling, with no atom moved.", "The remaining notes are on the crystal's structure and ground state.", "The ground state's two gaps alone don't show whether spin–orbit coupling has inverted the bands.", "With spin–orbit coupling a gap in r²SCAN+rVV10 is usually too narrow, unless the bands are inverted, so it needn't be nearer the real one than the gap without."], "caution": "Some of these results are doubtful; see the notes after them.", "structure": {"cell": {"a": 7.64, "b": 13.249, "c": 7.629, "beta": 109.3}, "sites": [["In", "4a", 0, 0.0855, 0], ["Ga", "4a", 0.0002, 0.4168, -0.0002], ["Ga", "4a", 0.4995, 0.246, 0.9993], ["Sb", "4a", 0.3652, 0.4079, 0.1119], ["Sb", "4a", 0.3684, 0.2412, 0.6294], ["Sb", "4a", 0.3898, 0.0817, 0.1312]], "relaxed_in": "r²SCAN+rVV10", "starting_structure": "a calculated one from the Alexandria database"}, "values": {"r²SCAN_gap_without_the_coupling_eV": 0.32, "r²SCAN_gap_with_the_coupling_eV": 0.11, "valence_top_at": "Γ", "conduction_bottom_at": "Γ", "valence_spin_splitting_meV": 0, "conduction_spin_splitting_meV": 0, "conduction_spin_splitting_coefficient_α_eV_Å": 0.48}, "ground_state": {"method": "r²SCAN+rVV10", "program": "dft", "energy_above_hull_meV_per_atom": 7, "magnetic_order": "none"}, "notes_on_the_results": {"notes": ["In so narrow a gap the coupling may have inverted the bands, which this calculation doesn't check.", "r²SCAN's gap with the coupling, 0.11 eV, is well under HSE06's with spin–orbit coupling, 0.40, which can make the spin splittings many times too large.", "Without the coupling, the valence edge at Γ has three levels within 17 meV. With it, the second pair of levels there lies 10 meV lower than the first, and the third 716 meV lower. The closest fit to one threefold level has a split-off energy of 711 meV. That doesn't count as a value, since the coupling may have carried them past the other edge.", "Without the coupling, the conduction edge isn't a threefold level that lies clear of the other bands, so it gets no split-off energy.", "Spins at the valence edge: the band's two branches lie within 1 meV of each other. At Γ another level lies only 10 meV away, so no one linear coefficient describes it. In the directions that were tried, a step of 0.004 Å⁻¹ parts the two levels nearest the gap as an α of up to 0.44 eV Å would, which doesn't count.", "Spins at the conduction edge: the band's two branches lie within 1 meV of each other. Near Γ they part by 2αk, with a linear coefficient α of 0.48 eV Å roughly along [3 0 1], 0.39 along [0 1 0], and next to nothing at right angles to both. The spins circle round the point at right angles to k, in Rashba's pattern. Their component along any one axis makes up at most 60% of their squared length, with each direction of k weighted by its splitting squared. Rashba's pattern makes up 99% of the spins' squared length, with the same weights.", "The remaining notes are on the crystal's structure and ground state.", "In r²SCAN+rVV10, a gap as narrow as this crystal's is often half the real one, or less."]}, "run_times": {"this_property": ["r²SCAN single point, 2 runs (12 atoms): 6 s (3×3×3 k-mesh) and 38 s (5×5×5 k-mesh) on 4 vCPUs.", "r²SCAN single point with band energies, 3 runs (12 atoms, 4×4×4 k-mesh): from 14 s (bands at 5 k-points) to 68 s (bands at 94 k-points) on 4 vCPUs, summing to 1.7 min.", "r²SCAN+SOC single point with band energies (12 atoms, 36 k-points, with a search for the band edges over many further k-points): 80 s on 16 vCPUs (AMD EPYC).", "Together these used 31 vCPU-minutes."]}}